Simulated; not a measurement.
{"guest": "O", "face": "γ-TiAl(110)", "about": "O on the face and between the atoms under it. That bears on whether it gathers at the face of a growing film of TiAl, or is buried in it. The face was cut from the crystal with a = 2.81, c = 4.06 Å, with Al outermost. Its indices are those of the usual four-atom cell, whose a is √2 times that one. In r²SCAN+rVV10 a thinner clean slab has a lower magnetic state, which isn't used.", "coverage": "3 O atoms in the cell, or 4.4 on each nm². One goes under the face while the others stay on their sites.", "method": "Plane-wave PAW DFT in VASP 6.6.1, with its usual datasets at 450 eV. rev-vdW-DF2 made the structures, from the proposals of the learned potential PET-MAD. RPBE, BEEF-vdW and r²SCAN+rVV10 are single points on those, with all lengths scaled to each one's own lattice. The face is an ideal one, in a small cell with no other defect, and energies are electronic unless they say otherwise. The slab is Al30Ti24, 11.2 Å thick with its lowest 18 atoms held, in a cell of 0.68 nm² by 24.7 Å. Its k-mesh is 3×3 for structures and 4×4 shifted for energies, which are extrapolated from a Gaussian smearing of 0.2 eV, and have a dipole correction. The slab's runs have no spin, and each state was tested for a magnet from one start in rev-vdW-DF2. Against rev-vdW-DF2's, lengths are +1.2% in RPBE, +0.4% in BEEF-vdW, +0.0% in r²SCAN+rVV10. A depth is measured from the surface that a ball of radius 4 Å traces as it rolls over the film's nuclei. An atom is on the face where that is negative, shallow down to 2.15 Å, and deep from there to 5 Å.", "search": "PET-MAD relaxed 64 layers on the lone atom's sites, and DFT 3 of them. The layer is the lowest whose atoms all stay apart and on the face. The atom that goes under is PET-MAD's most weakly bound, among those whose removal moves no other by over 0.9 Å, if there are any. PET-MAD relaxed 304 starts of that atom, on the face and under it, and found 29 minima that leave the other atoms on their sites. DFT relaxed the lowest few of each zone, and also started in up to three shallow holes where PET-MAD has no minimum. A zone's state is the lowest that ended there. Any structure in which whole planes of the film had slid was set aside, even if lower, since these values are for the unfaulted film. PET-MAD then tried 32 bands between near minima, and 48 pushes of the atom. A top is the highest saddle that DFT converged on the lowest route that was found between two states, and was followed down on both sides. A route may begin at any site on the face whose depth is less than −0.8 Å, since moves along the face are taken to be easier. A lower state or route may exist, and a hop this near the face needn't have the bulk's barrier.", "known_errors": ["Our check against measurements, mostly quoted ones, had only lone atoms in pure metals, with no halogen and only two on a lattice site. It added the interstitials' zero-point energies. For the deepest H's energy against the enthalpy of solution in the bulk, in 14 cases (H), rev-vdW-DF2 was off by a mean 0.11 eV (24% of their mean size), and by 21% in the changes between them, which met our mark. The first figure is 42% in RPBE, 52% in BEEF-vdW and 23% in r²SCAN+rVV10. For the face's state against the deepest, beside the enthalpy of segregation, in 15 cases (C, S, Si and H), rev-vdW-DF2 was off by a mean 0.29 eV (23% of their mean size), and by 56% in the changes between them, which missed our mark. The first figure is 25% in RPBE, 25% in BEEF-vdW and 30% in r²SCAN+rVV10. Those on a lattice site were off by 0.70 eV (50%) and 0.75 eV (79%), against measurements that we had marked beforehand as weak.", "For the barriers against measured ones, most of which are of diffusion in the bulk and were set beside the inner hop's, in 15 cases (C, H, N and O), rev-vdW-DF2 was off by a mean 0.24 eV (18% of their mean size), and by 34% in the changes between them, which missed our mark. The first figure is 17% in RPBE, 19% in BEEF-vdW and 19% in r²SCAN+rVV10.", "In random samples, the differences between a case's states and tops moved by a mean 0.01 eV (1% of their mean size) and at most 0.10 eV, in 174 cases, with two more k-points each way in rev-vdW-DF2. Lone atoms' formation energies then moved by a mean 0.01 eV (1% of their mean size) and at most 0.14 eV, in 171 cases. The Bader charges' grid wasn't tested.", "Our DFT code, a second code with its own datasets, differed on the energies between states and tops by a mean 0.02 eV (1% of their mean size) and at most 0.14 eV, in 122 cases, and in r²SCAN+rVV10 by a mean 0.02 eV (1% of their mean size) and at most 0.15 eV, in 122 cases. It didn't repeat the formation energies.", "On lattice sites, a larger slab moved those differences in rev-vdW-DF2 by a mean 0.11 eV (13% of their mean size) and at most 0.53 eV, in 18 cases, and the formation energies by a mean 0.09 eV (5% of their mean size) and at most 0.59 eV, in 20 cases.", "Between the atoms, a larger slab moved those differences in rev-vdW-DF2 by a mean 0.08 eV (4% of their mean size) and at most 0.37 eV, in 9 cases, and the formation energies by a mean 0.05 eV (4% of their mean size) and at most 0.20 eV, in 9 cases.", "With three times the starts, on the same potential, 1 of 119 states and 1 of 15 tops were new or over 0.05 eV lower."], "states": {"on the face": {"mean_formation_energy_eV": {"from": "H2O less H2, in the gas", "rev-vdW-DF2": -1.98, "RPBE": -1.45, "BEEF-vdW": -1.82, "r²SCAN+rVV10": -2.01, "range": "0.56 eV, 31% of their mean size", "signs": "agree"}, "in_rev-vdW-DF2": {"depth_Å": -1.07, "height_over_the_clean_face's_outermost_atoms_Å": 0.62, "nearest_neighbours_Å": {"Al": [1.77, 1.8], "Ti": [2.13]}, "nearest_other_guest_Å": 2.99, "bader_charge_e": -1.61, "largest_move_of_a_film_atom_Å": 0.32, "strain_energy_of_the_film_without_its_guests_on_the_structures_mesh_eV": 0.86, "wavenumbers_cm-1": "284 398 619", "it_and_its_neighbours_Å": "O 0.00 0.00 0.62; Al 1.22 -1.22 0.20; Al 0.18 1.69 0.04; Ti -1.32 -0.43 -1.00; O 2.91 -0.42 0.09; O -0.02 -4.43 0.04"}}, "shallow": {"energy_over_that_on_the_face_eV": {"rev-vdW-DF2": 0.5, "RPBE": 0.77, "BEEF-vdW": 0.79, "r²SCAN+rVV10": 0.65, "range": "0.29 eV, 43% of their mean size", "signs": "agree"}, "in_rev-vdW-DF2": {"depth_Å": 2.12, "height_over_the_clean_face's_outermost_atoms_Å": -2.68, "nearest_neighbours_Å": {"Al": [1.83], "Ti": [2.03, 2.06, 2.09, 2.12]}, "nearest_other_guest_Å": 4.03, "bader_charge_e": -1.57, "largest_move_of_a_film_atom_Å": 0.27, "strain_energy_of_the_film_without_its_guests_on_the_structures_mesh_eV": 0.91, "wavenumbers_cm-1": "426 452 494", "it_and_its_neighbours_Å": "O 0.00 0.00 -2.68; Al 1.74 0.57 -2.72; Ti 0.03 -1.49 -1.30; Ti -0.91 1.16 -4.13; Ti -0.91 1.07 -1.13; Ti 0.00 -1.54 -4.15; O 3.50 1.13 0.15; O 0.55 -2.85 0.11"}}, "deep": {"energy_over_that_on_the_face_eV": {"rev-vdW-DF2": 0.56, "RPBE": 0.83, "BEEF-vdW": 0.85, "r²SCAN+rVV10": 0.72, "range": "0.29 eV, 39% of their mean size", "signs": "agree"}, "in_rev-vdW-DF2": {"depth_Å": 2.22, "height_over_the_clean_face's_outermost_atoms_Å": -2.69, "nearest_neighbours_Å": {"Al": [1.83], "Ti": [2.07, 2.07, 2.09, 2.1]}, "nearest_other_guest_Å": 2.83, "bader_charge_e": -1.58, "largest_move_of_a_film_atom_Å": 0.23, "strain_energy_of_the_film_without_its_guests_on_the_structures_mesh_eV": 0.79, "wavenumbers_cm-1": "434 453 474", "it_and_its_neighbours_Å": "O 0.00 0.00 -2.69; Al 1.73 0.59 -2.72; Ti -0.07 -1.55 -1.31; Ti -0.86 1.31 -1.33; Ti 0.06 -1.48 -4.16; Ti -0.89 1.21 -4.15; O 2.52 3.91 0.15; O -0.37 -0.08 0.12"}}}, "barriers": {"rates": "By transition-state theory for one atom, at kT/h over the highest in free energy of the top and the two states, with no tunnelling or count of equivalent paths. Only that atom vibrates, harmonically and as in rev-vdW-DF2, with modes under 50 cm⁻¹ raised to that. At a top it has the two modes across its own motion.", "°C": [200, 300, 400], "from the face to the shallow state": {"route": "PET-MAD's route has 3 saddles, of which DFT tried the highest 1. DFT tried the tops of 3 routes.", "inward": {"barrier_eV": {"rev-vdW-DF2": 1.37, "RPBE": 1.56, "BEEF-vdW": 1.62, "r²SCAN+rVV10": 1.58, "range": "0.25 eV, 16% of their mean size"}, "rev-vdW-DF2_zero_point_change_to_the_top_eV": -0.01, "rev-vdW-DF2_prefactor_at_300_°C_per_s": "5.7e+12", "log10_rate_constant_per_s": {"rev-vdW-DF2": [-1.7, 0.9, 2.7], "RPBE": [-3.7, -0.8, 1.2], "BEEF-vdW": [-4.4, -1.3, 0.8], "r²SCAN+rVV10": [-3.9, -1.0, 1.1], "range": [2.7, 2.2, 1.9]}}, "outward": {"barrier_eV": {"rev-vdW-DF2": 0.87, "RPBE": 0.79, "BEEF-vdW": 0.83, "r²SCAN+rVV10": 0.93, "range": "0.14 eV, 16% of their mean size"}, "rev-vdW-DF2_zero_point_change_to_the_top_eV": -0.02, "rev-vdW-DF2_prefactor_at_300_°C_per_s": "7.2e+12", "log10_rate_constant_per_s": {"rev-vdW-DF2": [3.7, 5.4, 6.5], "RPBE": [4.6, 6.1, 7.1], "BEEF-vdW": [4.2, 5.7, 6.8], "r²SCAN+rVV10": [3.1, 4.8, 6.1], "range": [1.5, 1.3, 1.0]}}, "top_in_rev-vdW-DF2": {"depth_Å": 1.16, "height_over_the_clean_face's_outermost_atoms_Å": -1.72, "nearest_neighbours_Å": {"Al": [1.83, 2.06], "Ti": [1.91, 1.96]}, "nearest_other_guest_Å": 3.68, "bader_charge_e": -1.62, "largest_move_of_a_film_atom_Å": 0.63, "strain_energy_of_the_film_without_its_guests_on_the_structures_mesh_eV": 1.38, "wavenumbers_cm-1": "440 623", "it_and_its_neighbours_Å": "O 0.00 0.00 -1.72; Al 1.12 0.88 -2.86; Ti -0.76 -1.50 -0.81; Ti -1.53 1.19 -1.42; Al 1.04 0.62 -0.04; O 3.76 -1.34 0.18; O -1.93 2.63 -0.02"}, "minima_on_its_two_sides_in_rev-vdW-DF2": {"outer": {"is": "on the face", "depth_Å": -0.36, "eV_against_the_top_on_the_structures_mesh": -1.36}, "inner": {"is": "shallow", "depth_Å": 2.05, "eV_against_the_top_on_the_structures_mesh": -0.8}}}, "from the shallow state to the deep state": {"route": "PET-MAD's route has 5 saddles, of which DFT tried the highest 3. DFT tried the tops of 3 routes.", "inward": {"no_single_barrier_or_rate": "In rev-vdW-DF2 on the structures' mesh, the route passes a minimum 0.49 eV under this state, at a depth of -0.4 Å, from which it has to climb 1.52 eV. That minimum would hold the atom, and the top's height wouldn't give the time that this way takes.", "top_over_this_state_eV": {"rev-vdW-DF2": 1.03, "RPBE": 0.89, "BEEF-vdW": 0.92, "r²SCAN+rVV10": 1.04, "range": "0.15 eV, 15% of their mean size"}}, "outward": {"no_single_barrier_or_rate": "In rev-vdW-DF2 on the structures' mesh, the route passes a minimum 0.56 eV under this state, at a depth of -0.4 Å, from which it has to climb 1.36 eV. That minimum would hold the atom, and the top's height wouldn't give the time that this way takes.", "top_over_this_state_eV": {"rev-vdW-DF2": 0.97, "RPBE": 0.83, "BEEF-vdW": 0.86, "r²SCAN+rVV10": 0.97, "range": "0.14 eV, 15% of their mean size"}}, "top_in_rev-vdW-DF2": {"depth_Å": 1.21, "height_over_the_clean_face's_outermost_atoms_Å": -1.66, "nearest_neighbours_Å": {"Al": [1.8, 1.94], "Ti": [1.95, 2.09]}, "nearest_other_guest_Å": 2.4, "bader_charge_e": -1.6, "largest_move_of_a_film_atom_Å": 0.59, "strain_energy_of_the_film_without_its_guests_on_the_structures_mesh_eV": 1.21, "wavenumbers_cm-1": "348 652", "it_and_its_neighbours_Å": "O 0.00 0.00 -1.66; Al 0.95 0.89 -2.90; Al 0.68 0.56 0.07; Ti -0.98 -1.54 -0.98; Ti -1.57 1.35 -1.37; O 1.75 3.97 0.14; O -1.33 0.01 0.33"}, "minima_on_its_two_sides_in_rev-vdW-DF2": {"outer": {"is": "shallow", "depth_Å": 0.85, "eV_against_the_top_on_the_structures_mesh": -0.88}, "inner": {"is": "shallow", "depth_Å": 1.3, "eV_against_the_top_on_the_structures_mesh": -0.02}}}}, "doubts": ["Some of these results are doubtful; see the notes after them."], "notes_on_the_results": {"doubts": ["The shallow and deep states lie at nearly one depth, on either side of the zones' boundary."]}, "run_times": ["rev-vdW-DF2 single points on a crystal at several volumes in VASP (2 atoms): 267 s on 16 vCPUs (Intel Xeon).", "RPBE single points on a crystal at several volumes in VASP (2 atoms): 44 s on 16 vCPUs (AMD EPYC).", "BEEF-vdW single points on a crystal at several volumes in VASP (2 atoms): 256 s on 16 vCPUs (Intel Xeon).", "r²SCAN+rVV10 single points on a crystal at several volumes in VASP (2 atoms): 143 s on 16 vCPUs (AMD EPYC).", "a search with the learned potential PET-MAD, 9 runs (54 to 57 atoms): 15 to 1,303 s each on 16 vCPUs (AMD EPYC, Intel Xeon).", "rev-vdW-DF2 relaxation of a slab in VASP, with the learned potential PET-MAD choosing the steps, 17 runs (54 to 57 atoms): 562 to 1,929 s each on 16 vCPUs (AMD EPYC, Intel Xeon).", "rev-vdW-DF2 single point on a slab in VASP, with Bader's charges by critic2, 10 runs (54 to 57 atoms): 467 to 888 s each on 16 vCPUs (AMD EPYC, Intel Xeon).", "RPBE, BEEF-vdW and r²SCAN+rVV10 single points on a slab in VASP, 6 runs (54 to 57 atoms): 1,554 to 4,356 s each on 16 vCPUs (AMD EPYC, Intel Xeon).", "rev-vdW-DF2 test for spin in VASP (54 atoms): 1,442 s on 16 vCPUs (AMD EPYC).", "rev-vdW-DF2 test for spin, force constants of a guest, and single point without it in VASP, 5 runs (57 atoms): 2,062 to 3,761 s each on 16 vCPUs (AMD EPYC).", "rev-vdW-DF2 search for a saddle in VASP, with the learned potential PET-MAD choosing the steps, 11 runs (57 atoms): 1,498 to 3,079 s each on 16 vCPUs (AMD EPYC, Intel Xeon).", "rev-vdW-DF2 relaxations from a saddle's two sides in VASP, with the learned potential PET-MAD choosing the steps, 4 runs (57 atoms): 3,655 to 4,946 s each on 16 vCPUs (AMD EPYC).", "rev-vdW-DF2 relaxation of a molecule, and its single points in four functionals, in VASP, 2 runs (2 to 3 atoms): 132 to 209 s each on 16 vCPUs (AMD EPYC)."]}